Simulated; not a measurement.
{"formula": "LaCuTe2", "space_group": "P-42_1m", "property": "electric field gradients and quadrupole couplings", "method": {"name": "r²SCAN+rVV10", "program": "dft", "known_error": "In our tests on 74 crystals, 83 quadrupole couplings of various elements lay typically 10% from the measured ones, and within 25% four times in five, though small ones can be far off."}, "notes": ["The gradients are for atoms at rest. Vzz is the tensor's principal value of largest size. A coupling is the size of eQVzz/h, for the isotope's tabulated quadrupole moment Q (Stone, IAEA, INDC(NDS)-0833, 2021).", "Spin–orbit coupling is left out, which can move the gradients at and beside Te. In our tests it moved some heavy elements' by next to nothing, and Bi's in Bi₂Se₃ by over half.", "The remaining notes are on the crystal's structure and ground state.", "r²SCAN+rVV10 puts Cu's and Ag's filled d levels too high, so such a compound's gap is typically 0.6 to 1.1 eV too narrow, and can close."], "caution": "The crystal's structure or ground state is in some doubt; see the notes after the results.", "values": {"sites": {"Cu": {"Vzz_1e21_V_per_m2": 2.62, "asymmetry": 0.0, "Vzz_axis": "along c", "isotope": "63Cu", "quadrupole_coupling_size_MHz": 13.9, "highest_NQR_line_MHz": 6.96}, "La": {"Vzz_1e21_V_per_m2": 6.54, "asymmetry": 0.79, "isotope": "139La", "quadrupole_coupling_size_MHz": 32.6, "highest_NQR_line_MHz": 6.52}, "Te": {"Vzz_1e21_V_per_m2": 19.9, "asymmetry": 0.63}}}, "structure": {"cell": {"a": 7.096, "c": 5.071}, "sites": [["Cu", "2a", 0, 0, 0], ["La", "2c", 0, 0.5, 0.2974], ["Te", "4e", 0.197, 0.697, 0.7968]], "relaxed_in": "r²SCAN+rVV10", "starting_structure": "a guess, made by putting other elements into a structure that a learned potential had relaxed, and scaling its cell"}, "ground_state": {"method": "r²SCAN+rVV10", "program": "dft", "energy_above_hull_meV_per_atom": 231, "magnetic_order": "none"}, "notes_on_the_results": {"notes": ["By Löwdin's projections, Cu's d orbitals hold 9.86 electrons, and dxy + dx²−y² − (dxz + dyz)/2 − dz² is −0.03, with z along the axis of Vzz. These counts move charge from anions to cations, so they compare only between sites with like neighbours, and to about 0.03 electron. A positive imbalance makes Vzz more positive, but uneven p orbitals, which aren't counted, often outweigh it.", "The remaining notes are on the crystal's structure and ground state.", "The crystal's relaxation moved far from the starting structure.", "Another structure of this formula, one built by analogy with a form of LaCuSe₂, in space group P2_1/c, lies 185 meV per atom below the crystal."]}, "run_times": {"this_property": ["r²SCAN+rVV10 single point with electric field gradients (8 atoms, 144 k-points): 39 s on 4 vCPUs (Intel Xeon).", "r²SCAN+rVV10 single point (8 atoms, 144 k-points): 53 s on 4 vCPUs (Intel Xeon).", "Together these used 6.1 vCPU-minutes."]}}